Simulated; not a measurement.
{"formula": "CrNb2O6", "space_group": "P4_2/mnm", "property": "magnetic ground state among collinear orders", "method": {"name": "r²SCAN+U (U = 1 eV on Cr)", "program": "dft", "known_error": "On oxides and halides with a U in our tests, it told rightly whether a magnet has a net moment or is an antiferromagnet in 158 of 184, missed measured ordered moments by 0.3 μB on average, and gave an order to 10 of 11 that really have none. Its competing phases and elements may have used one too. Put on one zero, their energies agreed within 0.13 meV per atom in nine of ten, but about one magnetic run in fifty ended in another state."}, "notes": ["The moments are spins alone, and a site's is that within a sphere whose radius is about 0.4 of its atom's shortest bond.", "In our tests on oxides, the gap in r²SCAN with a U missed measured ones by 0.5 eV on average, and was about as often too wide as too narrow."], "caution": "Some of these results are doubtful; see the notes after them.", "structure": {"cell": {"a": 4.702, "c": 9.088}, "sites": [["Cr", "2a", 0, 0, 0], ["Nb", "4e", 0, 0, 0.3388], ["O", "4f", 0.2943, 0.2943, 0], ["O", "8j", 0.3014, 0.3014, 0.3341]], "relaxed_in": "r²SCAN+U (U = 1 eV on Cr)", "starting_structure": "a calculated one from the Open Quantum Materials Database"}, "values": {"magnetic_order": "antiferromagnetic", "kind_of_order_is_decided_in_this_method": true, "net_moment_μB_per_formula_unit": 0.0, "site_moments_μB": {"Cr": [2.48, -2.48], "Nb": [0.23, -0.23]}, "list_of_orders": [{"order": "the ground state's order (spins opposed in none of the Cr–Cr pairs at 4.70 Å, half at 5.64 Å and none at 6.64 Å)", "energy_meV_per_magnetic_atom": -0.5}, {"order": "parallel spins", "energy_meV_per_magnetic_atom": 0}, {"order": "spins opposed in none of the Cr–Cr pairs at 4.70 Å, all at 5.64 Å and none at 6.64 Å", "energy_meV_per_magnetic_atom": 2.5}, {"order": "spins opposed in half of the Cr–Cr pairs at 4.70 Å, half at 5.64 Å and half at 6.64 Å", "energy_meV_per_magnetic_atom": 5.2}, {"order": "spins opposed in all of the Cr–Cr pairs at 4.70 Å, half at 5.64 Å and none at 6.64 Å", "energy_meV_per_magnetic_atom": 10.0}]}, "ground_state": {"method": "r²SCAN+U", "program": "dft", "energy_above_hull_meV_per_atom": 4}, "notes_on_the_results": {"notes": ["By their coarse meshes of k-points, the list's energies can be several meV off.", "Spins are parallel out to 4.70 Å, and opposed in half of the Cr–Cr pairs at 5.63 Å and in none at 6.65 Å. The spins form (001) layers 4.5 Å apart, two up and two down.", "This is the lowest state found from seven collinear starts. The list's distances and energies, per Cr, are from rougher runs with fewer k-points, on the structure relaxed from parallel spins. With the two compared states relaxed and with the full k-points, this state lies 2.3 meV per Cr below parallel spins. The list leaves out further states, from +11.0 up.", "The electrons with a U may settle in several states, and this is the lowest that a search found in this cell."]}}